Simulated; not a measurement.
{"formula": "Zn2InBi2", "space_group": "I4/mmm", "property": "relaxed structure and formation energy", "method": {"name": "r²SCAN+rVV10", "program": "dft"}, "notes": ["A learned potential took the relaxation's first steps, and DFT finished it. No distortion of lower symmetry was looked for, except any that an order of spins or orbitals brings, so the crystal may be unstable against one.", "The values with spin–orbit coupling rest on a further run, with no atom moved. All the others leave it out.", "The hull is built from a list of measured and predicted phases of these elements, in the same method. Most of those were relaxed by a learned potential and then loosely by DFT, which in a few left the potential's cell as it was.", "Without spin–orbit coupling, which lowers free atoms of Tl, Pb, Bi and Po, the cohesive energy is too high.", "The states at the Fermi level are averaged over about 0.1 eV.", "The formation energy is relative to hcp Zn, fcc In and rhombohedral Bi.", "Our list of phases has no other structure of this formula, so none was compared."], "values": {"formation_energy_eV_per_atom": 0.101, "energy_above_hull_meV_per_atom": 117, "cohesive_energy_eV_per_atom": 2.12, "band_gap_eV": 0.0, "states_at_fermi_level_per_eV_per_atom": 0.34, "unenhanced_sommerfeld_coefficient_mJ_per_K2_per_mol_of_atoms": 0.79, "density_g_per_cm3": 8.53, "volume_Å3_per_atom": 25.85, "magnetic_order": "none", "formation_energy_with_spin_orbit_eV_per_atom": 0.106, "band_gap_with_spin_orbit_eV": 0.0, "states_at_fermi_level_with_spin_orbit_per_eV_per_atom": 0.36, "dimensions_of_bonding": 3, "is_polar": false, "nearest_neighbours_Å": {"Zn–Bi": 2.82, "In–Bi": 3.48}, "neighbours": {"Zn": "4 Bi at 2.82 Å and 4 Zn at 2.85 Å", "In": "8 Bi at 3.48 Å [cube]", "Bi": "4 Zn at 2.82 Å and 4 In at 3.48 Å"}, "shortest_distances_of_other_pairs_Å": {"Bi–Bi": 3.99}, "lowest_mixture_of_other_formulas": [{"formula": "InBi", "space_group": "F-43m", "share_of_atoms": 0.4, "formation_energy_eV_per_atom": -0.04, "structure_is_from": "the Materials Project"}, {"formula": "Zn", "share_of_atoms": 0.4}, {"formula": "Bi", "share_of_atoms": 0.2}], "energy_above_that_mixture_meV_per_atom": 117}, "structure": {"cell": {"a": 4.032, "c": 15.901}, "sites": [["Zn", "4d", 0, 0.5, 0.25], ["In", "2a", 0, 0, 0], ["Bi", "4e", 0, 0, 0.3744]], "relaxed_in": "r²SCAN+rVV10", "before_relaxation": {"source": "a calculated one from the Alexandria database", "space_group": "I4/mmm", "cell": {"a": 4.067, "c": 16.366}, "sites": [["Zn", "4d", 0, 0.5, 0.25], ["In", "2a", 0, 0, 0], ["Bi", "4e", 0, 0, 0.3753]]}}, "notes_on_the_results": {"notes": ["The InBi in the mixture lies 13 meV per atom below a measured form, which is in space group P4/nmm (COD 9008957).", "No lower state came from starting with parallel spins."], "on_the_method": {"known_error": "On compounds with a large volume per atom in our tests, it missed measured formation enthalpies by 0.06 eV per atom and volumes by 1.7% on average. Its competing phases and elements may have used any of our builds. Put on one zero, their energies agreed within 0.13 meV per atom in nine of ten, but about one magnetic run in fifty ended in another state."}}, "run_times": {"relaxation_and_ground_state": ["The learned potential PET-MAD, first guess at the structure, which DFT may not use (5 atoms): 16 s on 4 vCPUs (AMD EPYC).", "r²SCAN+rVV10 single point, 4 runs (5 atoms): from 5 s (64 k-points, spin-polarised) to 11 s (243 k-points, spin-polarised, light settings) on 4 vCPUs (Intel Xeon), summing to 33 s.", "r²SCAN+rVV10 relaxation (5 atoms, 400 k-points, 6 steps): 25 s on 4 vCPUs (Intel Xeon).", "r²SCAN+rVV10 relaxation (5 atoms, 800 k-points, 6 steps): 15 s on 16 vCPUs (Intel Xeon).", "r²SCAN+rVV10 single point with band energies (5 atoms, 400 k-points, bands at 172 k-points): 15 s on 4 vCPUs (Intel Xeon).", "r²SCAN+rVV10 single point with density of states (5 atoms, 147 k-points, 1,176-point k-mesh for the density of states): 10 s on 4 vCPUs (Intel Xeon).", "r²SCAN+rVV10+SOC single point with density of states (5 atoms, 147 k-points, 1,176-point k-mesh for the density of states): 12 s on 16 vCPUs (Intel Xeon).", "Together these used 14 vCPU-minutes."]}}